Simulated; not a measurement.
{"formula": "PtH14C10O4", "space_group": "P-1", "property": "electric field gradients and quadrupole couplings", "method": {"name": "r²SCAN+rVV10", "program": "dft", "known_error": "In our tests on 74 crystals, 83 quadrupole couplings of various elements lay typically 10% from the measured ones, and within 25% four times in five, though small ones can be far off."}, "notes": ["The gradients are for atoms at rest. Vzz is the tensor's principal value of largest size. A coupling is the size of eQVzz/h, for the isotope's tabulated quadrupole moment Q (Stone, IAEA, INDC(NDS)-0833, 2021). A site's number counts its element's sites in the structure's order.", "Spin–orbit coupling is left out, which can move the gradients at and beside Pt. In our tests it moved some heavy elements' by next to nothing, and Bi's in Bi₂Se₃ by over half.", "Our tests had no ²H. Where water or a CH₃, NH₃ or NH₄ group turns, a measured coupling is an average, and can be far smaller.", "The remaining notes are on the crystal's structure and ground state.", "In a crystal of molecules, the gap in r²SCAN+rVV10 was typically 35 to 45% narrower than by G₀W₀ in our tests.", "With spin–orbit coupling a gap in r²SCAN+rVV10 is usually too narrow, so it needn't be nearer the real one than the gap without."], "caution": "Some of these results are doubtful; see the notes after them.", "values": {"sites": {"Pt": {"Vzz_1e21_V_per_m2": null}, "H1": {"Vzz_1e21_V_per_m2": 2.75, "asymmetry": 0.02, "isotope": "2H", "quadrupole_coupling_size_MHz": 0.19, "highest_NQR_line_MHz": 0.143}, "H2": {"Vzz_1e21_V_per_m2": 2.82, "asymmetry": 0.03, "isotope": "2H", "quadrupole_coupling_size_MHz": 0.195, "highest_NQR_line_MHz": 0.148}, "H3": {"Vzz_1e21_V_per_m2": 2.75, "asymmetry": 0.03, "isotope": "2H", "quadrupole_coupling_size_MHz": 0.19, "highest_NQR_line_MHz": 0.144}, "H4": {"Vzz_1e21_V_per_m2": 2.95, "asymmetry": 0.15, "isotope": "2H", "quadrupole_coupling_size_MHz": 0.204, "highest_NQR_line_MHz": 0.16}, "H5": {"Vzz_1e21_V_per_m2": 2.72, "asymmetry": 0.02, "isotope": "2H", "quadrupole_coupling_size_MHz": 0.188, "highest_NQR_line_MHz": 0.142}, "H6": {"Vzz_1e21_V_per_m2": 2.73, "asymmetry": 0.02, "isotope": "2H", "quadrupole_coupling_size_MHz": 0.189, "highest_NQR_line_MHz": 0.142}, "H7": {"Vzz_1e21_V_per_m2": 2.86, "asymmetry": 0.03, "isotope": "2H", "quadrupole_coupling_size_MHz": 0.197, "highest_NQR_line_MHz": 0.15}, "C1": {"Vzz_1e21_V_per_m2": 3.75, "asymmetry": 0.91}, "C2": {"Vzz_1e21_V_per_m2": 0.88, "asymmetry": 0.81}, "C3": {"Vzz_1e21_V_per_m2": 3.8, "asymmetry": 0.86}, "C4": {"Vzz_1e21_V_per_m2": 0.165, "asymmetry": 0.58}, "C5": {"Vzz_1e21_V_per_m2": 0.82, "asymmetry": 0.35}, "O1": {"Vzz_1e21_V_per_m2": 10.4, "asymmetry": 0.6, "Vzz_axis": "at 16° to its shortest bond (to C)", "isotope": "17O", "quadrupole_coupling_size_MHz": 6.45, "highest_NQR_line_MHz": 1.82}, "O2": {"Vzz_1e21_V_per_m2": 10.3, "asymmetry": 0.64, "Vzz_axis": "at 16° to its shortest bond (to C)", "isotope": "17O", "quadrupole_coupling_size_MHz": 6.4, "highest_NQR_line_MHz": 1.8}}}, "structure": {"cell": {"a": 5.68, "b": 6.811, "c": 7.897, "alpha": 80.48, "beta": 70.44, "gamma": 64.95}, "sites": [["Pt", "1a", 0, 0, 0], ["H", "2i", 0.117, 0.1274, 0.4933], ["H", "2i", 0.1615, 0.3722, 0.4049], ["H", "2i", 0.3525, 0.5733, 0.7752], ["H", "2i", 0.3837, 0.3881, 0.0727], ["H", "2i", 0.3665, 0.6739, 0.2958], ["H", "2i", 0.4446, 0.1226, 0.3705], ["H", "2i", 0.3572, 0.4178, 0.6124], ["C", "2i", 0.1898, 0.1781, 0.2073], ["C", "2i", 0.228, 0.201, 0.3806], ["C", "2i", 0.2799, 0.2862, 0.88], ["C", "2i", 0.2878, 0.2889, 0.0543], ["C", "2i", 0.4123, 0.4096, 0.7335], ["O", "2i", 0.0684, 0.0534, 0.2154], ["O", "2i", 0.1733, 0.1829, 0.829]], "relaxed_in": "r²SCAN+rVV10", "starting_structure": "a measured one from the Crystallography Open Database"}, "ground_state": {"method": "r²SCAN+rVV10", "program": "dft", "energy_above_hull_meV_per_atom": 189, "magnetic_order": "none"}, "notes_on_the_results": {"notes": ["In 10²¹ V/m², Vzz comes out as −9.65 (asymmetry 0.31) at Pt. That isn't given as a value, since it's what is left of large parts that cancel, on which our codes have disagreed.", "By Löwdin's projections, O1's p orbital along the axis of Vzz holds 1.42 electrons, and the two across it 1.68 each on average; O2's p orbital along the axis of Vzz holds 1.42 electrons, and the two across it 1.68 each on average. These counts move charge from anions to cations, so they compare only between sites with like neighbours, and to about 0.03 electron. In our tests such counts followed large changes of a gradient, but not always those of about 10%.", "Where the asymmetry is near 1, Vzz's sign and axis say little.", "The remaining notes are on the crystal's structure and ground state.", "Its volume ends 6% smaller than in the measured structure from which it began. The calculation leaves out thermal and zero-point expansion."]}, "run_times": {"this_property": ["r²SCAN+rVV10 single point with electric field gradients (29 atoms, 168 k-points): 14 s on 16 vCPUs (AMD EPYC).", "r²SCAN+rVV10 single point (29 atoms, 168 k-points): 17 s on 16 vCPUs (AMD EPYC).", "Together these used 8.3 vCPU-minutes."]}}